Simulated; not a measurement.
{"formula": "Ba4P2S", "space_group": "Fd-3m", "property": "refractive index and optical absorption", "method": {"name": "r²SCAN+rVV10 by independent particles, moved to HSE06's gap, without excitons, local fields, phonons or spin–orbit coupling", "program": "dft", "known_error": "In our tests on 54 crystals with direct gaps over 1.2 eV, it missed the refractive index measured below the gap by 3% on average, while Abbe numbers were about a quarter too high, and absorption near the edge was often only half the measured."}, "notes": ["The onsets share the error of HSE06's gap. In our tests on 150 semiconductors to which it gave 1 to 4 eV, HSE06 missed the measured gap by 0.3 eV on average, and was up to about 1 eV too narrow in ionic ones.", "The remaining notes are on the crystal's structure and ground state.", "The gap in r²SCAN+rVV10 is typically 20 to 30% too narrow, by our tests."], "caution": "Some of these results are doubtful; see the notes after them.", "structure": {"origin_choice": 2, "cell": {"a": 13.28}, "sites": [["Ba", "32e", 0.2395, 0.2395, 0.2395], ["P", "16c", 0, 0, 0], ["S", "8b", 0.375, 0.375, 0.375]], "relaxed_in": "r²SCAN+rVV10", "starting_structure": "a calculated one from the Alexandria database"}, "values": {"refractive_index_at_long_wavelengths": 2.32, "electronic_permittivity": 5.36, "refractive_index_at_589_nm": 2.66, "abbe_number": null, "onset_of_direct_absorption_at_1_per_μm_eV": 2.27, "onset_above_band_gap_eV": 0.51, "onset_of_direct_absorption_at_10_per_μm_eV": 2.66, "direct_absorption_at_589_nm_per_μm": 0.54, "efficiency_of_an_ideal_solar_cell_0.5_μm_thick_by_direct_absorption_percent": 18.1}, "ground_state": {"method": "r²SCAN+rVV10", "program": "dft", "energy_above_hull_meV_per_atom": 153, "magnetic_order": "none"}, "notes_on_the_results": {"notes": ["Every transition is moved up by 0.50 eV, which makes the least direct gap 1.76 eV, as in HSE06. That is also its band gap.", "The transition across r²SCAN+rVV10's least direct gap, at Γ, is weak: its Kane energy 2|p|²/m is 0.27 eV, as a mean over polarisations. That is summed over the 3 transitions within about 0.03 eV of the lowest. The first transition at that point whose mean Kane energy is 1 eV or more lies 0.58 eV higher.", "Direct absorption that is under 1 per μm, but can still matter in a thick piece, begins at the least direct gap of 1.76 eV.", "Up to 9 eV, the mean ε₂, smoothed by 0.1 eV, has peaks of 7.2 at 3.5 eV, 7.2 at 5.0 eV, 5.0 at 7.2 eV and 2.9 at 8.3 eV.", "Light of 589 nm lies above the direct gap, so the index there is the real part of a complex one, which we haven't tested and which can change fast with the wavelength. The index rises by 0.3898 from 656 to 486 nm, for an Abbe number of 4.3, which doesn't count, since the crystal absorbs at or near those wavelengths.", "Sunlight (AM1.5G) offers 20.8 mA/cm² above the band gap of 1.76 eV, of which a film 500 nm thick on a mirror, with no reflection at its front, absorbs 13.6. With only the radiative loss of a perfect absorber with that gap, a film's efficiency would be 18.1%.", "The remaining notes are on the crystal's structure and ground state.", "The crystal lies 153 meV per atom above another structure of this formula, one from our own calculations in space group I-42d."]}, "run_times": {"this_property": ["HSE06 single point with band energies (14 atoms, 3×3×3 k-mesh, bands at 3 k-points): 25 s on 16 vCPUs (AMD EPYC).", "r²SCAN+rVV10 single point with independent-particle optics (14 atoms, 3×3×3 k-mesh, 193 bands, k·p interpolation between the k-points): 43 s on 4 vCPUs (AMD EPYC).", "r²SCAN+rVV10 single point with independent-particle optics (14 atoms, 3×3×3 k-mesh, 1 k-point for the optics, 66 empty bands): 36 s on 4 vCPUs (AMD EPYC).", "Together these used 12 vCPU-minutes."]}}